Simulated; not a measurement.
{"material": "V₃Pd on 3C-SiC(001)", "family": "contacts to silicon carbide", "design": {"semiconductor": "3C-SiC", "face": "(001)", "contact": "V3Pd"}, "name": "V₃Pd on 3C-SiC(001)", "semiconductor": "3C-SiC", "semiconductor_face": "(001)", "contact": "V3Pd", "contact_structure": "relaxed from COD 1523039", "contact_space_group": "Pm-3n", "spin": "none, so any magnetic order is left out", "terminating_element": null, "segregated_element": null, "method": "Periodic cells of alternating semiconductor and contact, each with two interfaces and its own orientation of the contact, which takes the strain. The learned potential PET-MAD chose each cell's endings and arrangement. Our DFT code then relaxed all but the semiconductor's middle in r²SCAN (PAW, 480 eV). A barrier joins r²SCAN's Fermi level to the bulk's HSE06 band edges through the electrostatic potential in that middle, with spin–orbit coupling in the valence edge. It and the interface energy are means of the cell's two interfaces. The interface energy is against the bulk semiconductor and the strained contact, whose strain energy is the learned potential's, at the chemical potentials given, which are in the middle of any range that is left free, and against the pure element for any added atoms. That with no reservoir has each cell at the potentials that favour it least, of those that the two crystals allow. A relaxation has settled once its forces are under 0.12 eV/Å and the next step promises under 0.03 eV, or once they are under 0.35 eV/Å and two steps have gained under 0.03 eV.", "check_against_measurements": {"summary": "This method failed its comparison with measurements on such contacts. Against 8 published barriers of cleanly laid or reacted contacts on bare 6H-SiC, it was 0.39 eV off (root mean square), and 0.18 eV too high on average. Seven more, on oxygen-covered 3C-SiC, were 0.71 eV too low. Over all 15, the difference between two contacts was 0.51 eV off, which is worse than the 0.41 eV of predicting none, and had the right sign in only 12 of 23 pairs that differ by 0.2 eV or more. Most compounds, and interface energies, are unchecked. The calculated gaps are 0.11 to 0.14 eV under the measured ones in Hara's thesis (Kyoto University). So these values are this method's, and aren't known to be a real contact's.", "properties": {}}, "notes": ["with one cell, the barrier is that of the arrangement found, and another search could give a different one", "every interface is clean and at 0 K; the search lets the outer 3 to 4 Å of each crystal mix, which for a reactive metal can take up most or all of the contact, as that may be only 11 Å thick", "the search is short and can miss the lowest arrangement, and the barriers have no image lowering or band bending", "the k-mesh is shifted to leave out the zone's centre, so states at a band's very edge aren't sampled; a negative barrier means that the Fermi level lies in the band, and its size is rough", "VASP supplied the band edges' small steps from the k-mesh to the true extrema, and the spin–orbit shift"], "electron_barrier_eV": 0.21, "hole_barrier_eV": 2.02, "hse06_band_gap_eV": 2.22, "interface_energy_J_per_m2": 1.7, "interface_energy_with_no_reservoir_J_per_m2": 1.89, "values_are": "means over the cells", "cells_without_a_result": 0, "barrier_standard_error_eV": 0.27, "barrier_standard_error_is": "from the 0.27 eV by which such a contact's cells usually scatter", "chemical_potentials_against_the_elements_eV": {"Si": -0.36, "C": -0.36, "V": -0.09, "Pd": -0.28}, "cells": [{"contact_face": "(100)", "contact_strains_percent": [1.8, 1.8], "area_angstrom2": 47.4, "formula": "C52Pd12Si55V37", "electron_barrier_eV": 0.21, "hole_barrier_eV": 2.02, "interface_energy_J_per_m2": 1.7, "rough_electron_barriers_at_the_semiconductors_upper_and_lower_faces_from_the_field_in_its_middle_eV": [0.3, 0.11], "k_mesh": [4, 4, 1], "largest_force_eV_per_angstrom": 0.091, "relaxation_settled": true, "thickest_mixed_layer_angstrom": 0.7, "contact_atoms": 49, "contact_atoms_over_3.6_angstrom_from_the_semiconductors": 31, "structure_from_the_learned_potential": {"lattice_angstrom": [[3.079, 6.157, 0.0], [-6.157, 3.079, 0.0], [1.815, 1.082, 38.003]], "species": ["V", "V", "V", "V", "Pd", "V", "Pd", "V", "C", "V", "V", "Si", "Si", "Si", "Si", "Si", "C", "C", "C", "C", "C", "Si", "Si", "Si", "Si", "Si", "C", "C", "C", "C", "C", "Si", "Si", "Si", "Si", "Si", "C", "C", "C", "C", "C", "Si", "Si", "Si", "Si", "Si", "C", "C", "C", "C", "C", "Si", "Si", "Si", "Si", "Si", "C", "C", "C", "C", "C", "Si", "Si", "Si", "Si", "Si", "C", "C", "C", "C", "C", "Si", "Si", "Si", "Si", "Si", "C", "C", "C", "C", "C", "Si", "Si", "Si", "Si", "Si", "C", "C", "C", "C", "C", "Si", "Si", "Si", "Si", "Si", "C", "C", "C", "C", "C", "Si", "Si", "Si", "Si", "Si", "C", "C", "C", "C", "C", "Si", "Si", "Si", "Si", "Si", "V", "C", "Pd", "V", "V", "V", "V", "Pd", "V", "V", "V", "V", "V", "V", "Pd", "Pd", "V", "V", "Pd", "Pd", "V", "V", "V", "V", "V", "V", "V", "V", "V", "V", "Pd", "Pd", "V", "V", "Pd", "Pd", "V", "V", "V", "V"], "cartesian_positions_angstrom": [[-0.781, 1.102, -15.956], [-2.328, 5.68, -15.921], [-0.295, 3.71, -15.066], [-2.687, 2.981, -15.034], [-0.061, 6.458, -14.79], [-1.977, 8.512, -14.756], [-4.593, 4.945, -14.718], [1.976, 4.667, -14.678], [-2.621, 6.436, -14.113], [-1.173, 1.57, -13.607], [-1.695, 4.69, -13.375], [-3.424, 2.971, -12.651], [0.381, 3.175, -12.605], [-2.894, 9.126, -12.487], [0.214, 6.162, -12.485], [-3.404, 6.27, -12.43], [-3.078, 4.6, -11.532], [-0.002, 1.561, -11.52], [-0.013, 4.636, -11.429], [0.006, 7.695, -11.435], [-3.082, 7.698, -11.309], [-4.621, 4.613, -10.398], [-1.525, 1.571, -10.371], [-1.555, 4.615, -10.356], [-1.521, 7.674, -10.311], [1.524, 4.646, -10.289], [-1.539, 3.087, -9.274], [-4.608, 3.093, -9.276], [1.528, 3.065, -9.273], [1.535, 6.195, -9.255], [-1.54, 6.139, -9.252], [-6.152, 3.092, -8.17], [-3.078, 3.087, -8.17], [-0.002, 3.076, -8.168], [-3.085, 6.151, -8.168], [-0.0, 6.163, -8.156], [-3.08, 7.7, -7.093], [0.006, 4.617, -7.083], [-3.085, 1.548, -7.083], [-0.002, 1.544, -7.08], [-3.078, 4.619, -7.079], [1.542, 4.62, -5.988], [-1.543, 7.7, -5.989], [-1.537, 4.62, -5.988], [-1.542, 1.542, -5.988], [-4.618, 4.62, -5.987], [-4.619, 3.081, -4.902], [1.54, 3.08, -4.903], [1.539, 6.159, -4.904], [-1.539, 3.08, -4.903], [-1.54, 6.16, -4.904], [0.0, 6.157, -3.81], [-3.079, 3.079, -3.81], [-3.079, 6.157, -3.81], [0.0, 0.0, -3.81], [0.0, 3.079, -3.81], [-3.079, 1.539, -2.721], [-3.079, 4.618, -2.721], [-3.079, 7.696, -2.721], [0.0, 1.539, -2.721], [0.0, 4.618, -2.721], [1.539, 4.618, -1.633], [-1.539, 1.539, -1.633], [-1.539, 4.618, -1.633], [-1.539, 7.696, -1.633], [-4.618, 4.618, -1.633], [1.539, 6.157, -0.544], [-1.539, 3.079, -0.544], [-1.539, 6.157, -0.544], [-4.618, 3.079, -0.544], [1.539, 3.079, -0.544], [-3.079, 6.157, 0.544], [0.0, 0.0, 0.544], [0.0, 3.079, 0.544], [0.0, 6.157, 0.544], [-3.079, 3.079, 0.544], [-3.079, 7.696, 1.633], [0.0, 1.539, 1.633], [0.0, 4.618, 1.633], [-3.079, 1.539, 1.633], [-3.079, 4.618, 1.633], [-1.539, 4.618, 2.721], [-1.539, 7.696, 2.721], [-4.618, 4.618, 2.721], [1.539, 4.618, 2.721], [-1.539, 1.539, 2.721], [-1.539, 6.157, 3.81], [-4.618, 3.079, 3.81], [1.539, 3.079, 3.81], [1.539, 6.157, 3.81], [-1.539, 3.079, 3.81], [0.0, 3.071, 4.895], [0.001, 6.158, 4.894], [-3.077, 3.079, 4.896], [-3.08, 6.163, 4.897], [0.001, -0.008, 4.901], [-0.002, 4.612, 5.975], [-3.097, 4.627, 5.985], [-3.07, 1.542, 5.992], [-0.0, 1.525, 5.997], [-3.067, 7.692, 6.014], [-1.55, 4.645, 7.04], [1.526, 4.607, 7.073], [-4.629, 4.599, 7.078], [-1.532, 1.515, 7.084], [-1.508, 7.709, 7.096], [-1.588, 3.105, 8.083], [1.535, 6.122, 8.16], [-1.476, 6.161, 8.162], [1.515, 3.043, 8.171], [-4.598, 3.098, 8.254], [-0.131, 3.314, 9.17], [-3.013, 6.346, 9.204], [-3.109, 8.887, 9.288], [-2.998, 3.076, 9.337], [0.042, 6.113, 9.332], [-4.811, 4.875, 10.129], [-2.8, 1.453, 10.449], [0.247, 4.483, 11.129], [-2.565, 4.85, 11.352], [2.222, 6.524, 11.487], [-3.302, 7.225, 11.462], [-1.554, 2.619, 11.48], [-4.382, 2.76, 11.503], [-0.48, 6.658, 12.365], [1.075, 2.13, 12.533], [-0.88, 4.104, 13.694], [-2.439, 8.699, 13.79], [-3.173, 3.338, 13.745], [1.396, 4.852, 13.654], [-2.798, 6.015, 13.742], [-1.294, 1.409, 13.79], [1.04, 2.166, 14.912], [-0.505, 6.786, 14.865], [-4.341, 2.941, 16.119], [0.269, 4.488, 16.046], [-3.198, 7.174, 16.1], [-1.661, 2.571, 16.12], [-2.425, 4.855, 16.104], [2.196, 6.391, 16.108], [1.036, 2.176, 17.279], [-0.502, 6.79, 17.27], [-0.9, 4.092, 18.409], [-2.426, 8.716, 18.465], [-3.19, 3.334, 18.485], [1.446, 4.872, 18.409], [-2.81, 6.022, 18.478], [-1.269, 1.404, 18.472], [1.053, 2.156, 19.651], [-0.507, 6.811, 19.614], [-4.354, 2.932, 20.866], [0.275, 4.485, 20.687], [-3.175, 7.183, 20.867], [-1.67, 2.548, 20.848], [-2.411, 4.878, 20.867], [2.2, 6.407, 20.835]]}, "structure_relaxed_in_r2scan": {"lattice_angstrom": [[3.079, 6.157, 0.0], [-6.157, 3.079, 0.0], [1.802, 1.06, 37.98]], "species": ["V", "V", "V", "V", "Pd", "V", "Pd", "V", "C", "V", "V", "Si", "Si", "Si", "Si", "Si", "C", "C", "C", "C", "C", "Si", "Si", "Si", "Si", "Si", "C", "C", "C", "C", "C", "Si", "Si", "Si", "Si", "Si", "C", "C", "C", "C", "C", "Si", "Si", "Si", "Si", "Si", "C", "C", "C", "C", "C", "Si", "Si", "Si", "Si", "Si", "C", "C", "C", "C", "C", "Si", "Si", "Si", "Si", "Si", "C", "C", "C", "C", "C", "Si", "Si", "Si", "Si", "Si", "C", "C", "C", "C", "C", "Si", "Si", "Si", "Si", "Si", "C", "C", "C", "C", "C", "Si", "Si", "Si", "Si", "Si", "C", "C", "C", "C", "C", "Si", "Si", "Si", "Si", "Si", "C", "C", "C", "C", "C", "Si", "Si", "Si", "Si", "Si", "V", "C", "Pd", "V", "V", "V", "V", "Pd", "V", "V", "V", "V", "V", "V", "Pd", "Pd", "V", "V", "Pd", "Pd", "V", "V", "V", "V", "V", "V", "V", "V", "V", "V", "Pd", "Pd", "V", "V", "Pd", "Pd", "V", "V", "V", "V"], "cartesian_positions_angstrom": [[-0.773, 1.102, -15.95], [-2.336, 5.716, -15.953], [-0.276, 3.714, -15.079], [-2.668, 3.011, -15.026], [-0.087, 6.478, -14.809], [-1.982, 8.571, -14.749], [-4.546, 4.981, -14.709], [2.006, 4.712, -14.611], [-2.651, 6.452, -14.126], [-1.128, 1.535, -13.652], [-1.734, 4.711, -13.417], [-3.415, 2.938, -12.652], [0.38, 3.194, -12.62], [-2.887, 9.105, -12.49], [0.21, 6.155, -12.5], [-3.384, 6.28, -12.423], [-3.078, 4.594, -11.53], [-0.01, 1.554, -11.534], [0.008, 4.63, -11.415], [-0.012, 7.679, -11.407], [-3.071, 7.693, -11.288], [-4.623, 4.604, -10.408], [-1.536, 1.563, -10.373], [-1.548, 4.609, -10.365], [-1.521, 7.664, -10.29], [1.532, 4.639, -10.282], [-1.538, 3.084, -9.271], [-4.611, 3.09, -9.267], [1.531, 3.054, -9.268], [1.538, 6.188, -9.246], [-1.54, 6.125, -9.24], [-6.153, 3.089, -8.168], [-3.077, 3.086, -8.172], [-0.002, 3.071, -8.171], [-3.084, 6.142, -8.166], [0.0, 6.156, -8.157], [-3.079, 7.695, -7.089], [0.007, 4.612, -7.08], [-3.084, 1.544, -7.082], [-0.002, 1.541, -7.074], [-3.078, 4.614, -7.072], [1.542, 4.617, -5.989], [-1.542, 7.697, -5.99], [-1.536, 4.617, -5.988], [-1.543, 1.54, -5.988], [-4.619, 4.618, -5.984], [-4.62, 3.078, -4.9], [1.541, 3.08, -4.899], [1.539, 6.157, -4.901], [-1.539, 3.078, -4.9], [-1.538, 6.157, -4.902], [0.0, 6.157, -3.81], [-3.079, 3.079, -3.81], [-3.079, 6.157, -3.81], [0.0, 0.0, -3.81], [0.0, 3.079, -3.81], [-3.079, 1.539, -2.721], [-3.079, 4.618, -2.721], [-3.079, 7.696, -2.721], [0.0, 1.539, -2.721], [0.0, 4.618, -2.721], [1.539, 4.618, -1.633], [-1.539, 1.539, -1.633], [-1.539, 4.618, -1.633], [-1.539, 7.696, -1.633], [-4.618, 4.618, -1.633], [1.539, 6.157, -0.544], [-1.539, 3.079, -0.544], [-1.539, 6.157, -0.544], [-4.618, 3.079, -0.544], [1.539, 3.079, -0.544], [-3.079, 6.157, 0.544], [0.0, 0.0, 0.544], [0.0, 3.079, 0.544], [0.0, 6.157, 0.544], [-3.079, 3.079, 0.544], [-3.079, 7.696, 1.633], [0.0, 1.539, 1.633], [0.0, 4.618, 1.633], [-3.079, 1.539, 1.633], [-3.079, 4.618, 1.633], [-1.539, 4.618, 2.721], [-1.539, 7.696, 2.721], [-4.618, 4.618, 2.721], [1.539, 4.618, 2.721], [-1.539, 1.539, 2.721], [-1.539, 6.157, 3.81], [-4.618, 3.079, 3.81], [1.539, 3.079, 3.81], [1.539, 6.157, 3.81], [-1.539, 3.079, 3.81], [0.001, 3.07, 4.899], [0.002, 6.156, 4.897], [-3.076, 3.08, 4.898], [-3.08, 6.164, 4.901], [0.002, -0.008, 4.905], [0.003, 4.609, 5.974], [-3.093, 4.627, 5.983], [-3.069, 1.544, 5.985], [0.008, 1.526, 5.994], [-3.066, 7.693, 6.013], [-1.548, 4.643, 7.041], [1.529, 4.611, 7.085], [-4.622, 4.602, 7.089], [-1.53, 1.516, 7.078], [-1.502, 7.708, 7.098], [-1.582, 3.102, 8.078], [1.538, 6.131, 8.153], [-1.475, 6.163, 8.153], [1.522, 3.049, 8.19], [-4.597, 3.087, 8.258], [-0.14, 3.293, 9.19], [-2.988, 6.352, 9.226], [-3.125, 8.916, 9.307], [-2.976, 3.082, 9.347], [0.043, 6.114, 9.331], [-4.755, 4.902, 10.131], [-2.801, 1.456, 10.445], [0.27, 4.486, 11.128], [-2.572, 4.844, 11.356], [2.224, 6.534, 11.512], [-3.269, 7.261, 11.462], [-1.548, 2.607, 11.467], [-4.37, 2.775, 11.528], [-0.493, 6.663, 12.291], [1.012, 2.125, 12.513], [-0.92, 4.131, 13.643], [-2.494, 8.728, 13.777], [-3.186, 3.363, 13.732], [1.375, 4.862, 13.647], [-2.815, 6.041, 13.711], [-1.331, 1.446, 13.792], [1.034, 2.178, 14.918], [-0.528, 6.801, 14.854], [-4.358, 2.948, 16.105], [0.241, 4.492, 16.035], [-3.216, 7.187, 16.078], [-1.688, 2.584, 16.11], [-2.436, 4.861, 16.091], [2.171, 6.395, 16.086], [1.018, 2.18, 17.257], [-0.519, 6.793, 17.275], [-0.925, 4.095, 18.404], [-2.457, 8.724, 18.447], [-3.222, 3.338, 18.474], [1.438, 4.879, 18.386], [-2.829, 6.033, 18.462], [-1.288, 1.411, 18.454], [1.027, 2.164, 19.628], [-0.515, 6.8, 19.576], [-4.382, 2.924, 20.838], [0.261, 4.493, 20.675], [-3.201, 7.203, 20.862], [-1.686, 2.598, 20.827], [-2.44, 4.862, 20.848], [2.181, 6.419, 20.821]]}}], "notes_on_the_results": {"notes": ["the search could add or remove atoms at the chemical potentials given, as if from a reservoir, and the interface energy includes what that gained; had the two crystals been their only source, with pure elements left over, the same cells would give 1.89 J/m², or less if those elements reacted in turn"]}, "run_times": ["structure search with the learned potential PET-MAD (156 atoms): 621 s on 16 vCPUs (Intel Xeon).", "r²SCAN relaxation in our DFT code (156 atoms): 138 s on 16 vCPUs (AMD EPYC).", "r²SCAN single point in our DFT code (156 atoms): 616 s on 16 vCPUs (AMD EPYC)."]}